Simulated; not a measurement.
{"formula": "BaCaSiS4", "space_group": "P2_1/m", "property": "band gap", "method": {"name": "HSE06, without phonons or spin–orbit coupling, but for the values that name the coupling", "program": "dft", "known_error": "In our tests on 150 semiconductors to which it gave 1 to 4 eV, HSE06 missed the measured gap by 0.3 eV on average, and was up to about 1 eV too narrow in ionic ones."}, "notes": ["Coordinates of k are in the reciprocal axes of the conventional cell."], "values": {"band_gap_eV": 3.62, "gap_type": "indirect", "valence_top_at": "Γ", "conduction_bottom_at": "zone-boundary point k = (0.5, 0, 0)", "least_direct_gap_eV": 3.83, "least_direct_gap_at": "zone-boundary point k = (0.5, 0, 0)", "band_gap_with_spin_orbit_eV": 3.62}, "structure": {"cell": {"a": 6.485, "b": 6.642, "c": 8.358, "beta": 108.11}, "sites": [["Ba", "2e", 0.2291, 0.25, 0.43], ["Ca", "2e", 0.2722, 0.25, 0.9484], ["Si", "2e", 0.7169, 0.25, 0.8149], ["S", "2e", 0.9057, 0.25, 0.6468], ["S", "2e", 0.909, 0.25, 0.0683], ["S", "4f", 0.4973, 0.5001, 0.2345]], "relaxed_in": "r²SCAN+rVV10", "starting_structure": "a calculated one from the Alexandria database"}, "ground_state": {"method": "r²SCAN+rVV10", "program": "dft", "energy_above_hull_meV_per_atom": 0, "band_gap_eV": 2.99, "magnetic_order": "none"}, "notes_on_the_results": {"notes": ["Spin–orbit coupling doesn't change the gap in r²SCAN on this structure, and so is taken not to change HSE06's."]}, "run_times": {"this_property": ["HSE06 single point with band energies (14 atoms, 30 k-points, bands at 4 k-points): 19 s on 16 vCPUs (AMD EPYC).", "r²SCAN single point (14 atoms, 30 k-points): 15 s on 4 vCPUs (AMD EPYC).", "r²SCAN single point (14 atoms, 120 k-points): 11 s on 16 vCPUs (AMD EPYC).", "r²SCAN single point with band energies (14 atoms, 30 k-points, bands at 76 k-points): 10 s on 16 vCPUs (AMD EPYC).", "r²SCAN single point with band energies (14 atoms, 30 k-points, bands at 21 k-points): 15 s on 4 vCPUs (AMD EPYC).", "r²SCAN+SOC single point with band energies (14 atoms, 30 k-points, with a search for the band edges over many further k-points): 15 s on 16 vCPUs (AMD EPYC).", "Together these used 17 vCPU-minutes.", "Of these, the runs added for a study of the band edges with spin–orbit coupling (methods run: r²SCAN, r²SCAN+SOC) used 12 vCPU-minutes.", "A calculation may also rest on runs that weren't added for it."]}}